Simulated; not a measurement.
{"formula": "Y4CoRu", "space_group": "C2/c", "property": "Mössbauer parameters", "of": {"nucleus": "99Ru"}, "method": {"name": "r²SCAN", "program": "dft", "known_error": "These runs use the DFT code's usual PAW data, as the ground state did."}, "notes": ["The parameters are for atoms at rest. Velocities are for the γ ray of 89.4 keV. The coupling is eQVzz, for the excited level's tabulated quadrupole moment Q of +231 mb (Stone, IAEA, INDC(NDS)-0833, 2021).", "The hyperfine field rests on the calculated magnetic order, leaves out its orbital and dipolar parts, which can be as large, and isn't given as a value. In our tests on two oxides, with parallel spins, it was 0.9 and 2.9 times the measured one.", "The isomer shift is against Ru metal, from the density at the nucleus by a straight line that is fitted to the measured shifts of 11 sites. Four of those are complex ions, which we calculated in salts of our own choice. We haven't compared this nucleus's calculated couplings with measured ones.", "The gradients are those of the magnetic state, whose order, uneven filling of the orbitals or slight distortion can give a site a gradient or an asymmetry that the structure's symmetry forbids.", "The remaining notes are on the crystal's structure and ground state.", "r²SCAN puts the magnetic metals Cr, Fe and Co too low in energy beside many of their compounds, so one that has been made can seem unstable, most of all where that element is among its competing phases.", "r²SCAN can give a metal moments that are too large, or that the real one lacks, and can choose the wrong order."], "caution": "The crystal's structure or ground state is in some doubt; see the notes after the results.", "structure": {"cell": {"a": 8.916, "b": 12.958, "c": 6.284, "beta": 125.38}, "sites": [["Y", "8f", 0.1322, 0.1779, 0.0995], ["Y", "8f", 0.1983, 0.4389, 0.2639], ["Co", "4e", 0, 0.0013, 0.25], ["Ru", "4e", 0, 0.6353, 0.25]], "relaxed_in": "r²SCAN", "starting_structure": "a calculated one from the Alexandria database"}, "values": {"sites": {"Ru": {"isomer_shift_mm_per_s": 0.23, "quadrupole_coupling_mm_per_s": 0.4, "Vzz_1e21_V_per_m2": 5.12, "asymmetry": 0.09, "Vzz_axis": "at 29° to its shortest bond (to Y)", "contact_hyperfine_field_T": null}}}, "ground_state": {"method": "r²SCAN", "program": "dft", "energy_above_hull_meV_per_atom": 72, "magnetic_order": "ferrimagnetic", "kind_of_order_is_decided_in_this_method": false}, "notes_on_the_results": {"notes": ["At Ru the calculation gives a contact hyperfine field of +2.0 T, counted as positive along the crystal's net spin moment.", "By Löwdin's projections in the DFT code, Ru's d orbitals hold 7.64 electrons, and dxy + dx²−y² − (dxz + dyz)/2 − dz² is −0.01, with z along the axis of Vzz. These counts move charge from anions to cations, so they compare only between sites with like neighbours, and to about 0.03 electron. A positive imbalance makes Vzz more positive, but uneven p orbitals, which aren't counted, often outweigh it.", "The remaining notes are on the crystal's structure and ground state.", "The magnetic order is undecided, since the lowest states are too close to rank with confidence."]}, "run_times": {"this_property": ["r²SCAN single point with electric field gradients (12 atoms, 640 k-points, spin-polarised): 4.1 min on 16 vCPUs (Intel Xeon).", "r²SCAN single point with electric field gradients on a coarser k-mesh as a check (12 atoms, 320 k-points, spin-polarised): 10 min on 4 vCPUs (Intel Xeon).", "r²SCAN single point (12 atoms, 336 k-points, spin-polarised): 2.0 min on 16 vCPUs (AMD EPYC).", "Together these used 2.3 vCPU-hours."]}}